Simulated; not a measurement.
{"formula": "RbBa2Mn2F11", "space_group": "I4/mmm", "property": "refractive index and optical absorption", "method": {"name": "r²SCAN+U by independent particles, moved to HSE06's gap, without excitons, local fields, phonons or spin–orbit coupling", "program": "dft", "known_error": "We have no test on magnets, and in our tests on 54 other crystals with direct gaps over 1.2 eV, it missed the refractive index measured below the gap by 3% on average."}, "notes": ["In a magnet one shift for all transitions is crude, and those within an ion's own shell, which colour many such crystals, are missing.", "The onsets share the error of HSE06's gap. In our tests on 44 magnetic insulators of 3d metals, HSE06 missed the measured gap, mostly an edge of absorption, by 0.7 eV on average, and was usually too wide.", "The remaining notes are on the crystal's structure and ground state.", "In our tests on five chlorides and bromides, the gap in r²SCAN with a U was up to 1.5 eV too narrow. We have tested no fluoride, whose gap may be several eV too narrow.", "r²SCAN+U can choose the wrong magnetic order, or give one to a crystal that really has none."], "structure": {"cell": {"a": 5.722, "c": 16.478}, "sites": [["Rb", "2a", 0, 0, 0], ["Ba", "4d", 0, 0.5, 0.25], ["Mn", "4e", 0, 0, 0.3795], ["F", "2b", 0, 0, 0.5], ["F", "4e", 0, 0, 0.2495], ["F", "16m", 0.2298, 0.2298, 0.3683]], "relaxed_in": "r²SCAN+U (U = 1.7 eV on Mn)", "starting_structure": "a calculated one, made by putting other elements into a structure from the Materials Project or the Crystallography Open Database and relaxing it with the learned potential PET-OMat"}, "values": {"refractive_index_at_long_wavelengths": 1.5, "electronic_permittivity": 2.25, "refractive_index_at_589_nm": 1.51, "refractive_index_at_589_nm_by_polarisation": {"across c": 1.53, "along c": 1.48}, "birefringence_at_long_wavelengths": 0.048, "birefringence_at_589_nm": 0.051, "abbe_number": 55, "onset_of_direct_absorption_at_1_per_μm_eV": 3.75, "onset_above_band_gap_eV": 0.09, "onset_of_direct_absorption_at_10_per_μm_eV": 6.64, "direct_absorption_at_589_nm_per_μm": 0, "efficiency_of_an_ideal_solar_cell_0.5_μm_thick_by_direct_absorption_percent": 0.4}, "ground_state": {"method": "r²SCAN+U", "program": "dft", "energy_above_hull_meV_per_atom": 17, "magnetic_order": "antiferromagnetic"}, "notes_on_the_results": {"notes": ["Every transition is moved up by 1.83 eV, which makes the least direct gap 3.75 eV, as in HSE06. The band gap in HSE06 is 3.66 eV, and without phonons nothing is absorbed between the two.", "The transition across r²SCAN+U's least direct gap is weak: its Kane energy 2|p|²/m is 0.02 eV, as a mean over polarisations (0.00 across c and 0.07 along c). Several states lie at each end, and the Kane energy is summed over those at one end. No transition at that point up to 3.0 eV higher has a mean Kane energy of 1 eV.", "The polarisations' onsets lie close together: their spread, from where one reaches 1 per μm to where all do, is 0.03 eV.", "Up to 11 eV, the mean ε₂, smoothed by 0.1 eV, has 6 peaks, of which the lowest in energy and the most prominent are 0.13 at 5.6 eV, 1.3 at 7.2 eV, 1.7 at 8.1 eV and 1.5 at 9.0 eV."]}, "run_times": {"this_property": ["HSE06 single point with band energies (32 atoms, 16 k-points, bands at 3 k-points, spin-polarised): 1.7 min on 16 vCPUs (Intel Xeon).", "r²SCAN+U single point with independent-particle optics (32 atoms, 100 k-points, 50-point k-mesh for the optics, 285 bands, k·p interpolation between the k-points, spin-polarised): 3.7 min on 16 vCPUs (Intel Xeon).", "r²SCAN+U single point with independent-particle optics (32 atoms, 100 k-points, 1 k-point for the optics, 88 empty bands, spin-polarised): 1.9 min on 16 vCPUs (Intel Xeon).", "Together these used 2.0 vCPU-hours."]}}